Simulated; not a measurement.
{"formula": "CuCoMnO4", "space_group": "P4_122", "property": "Bader charges", "method": {"name": "r²SCAN+U (U = 3 eV on Cu, 2.3 eV on Co and 1.7 eV on Mn), with Bader's analysis of the density", "program": "our DFT code", "known_error": "In our tests on over 100 crystals, our DFT code's and VASP's mean charges of an element differed by 0.01 e in the median, and by about 0.3 e at most, in perchlorates, where our DFT code's match a calculation with all the electrons."}, "notes": ["A Bader charge is not an oxidation state: in a salt it's usually smaller, and in an alloy it also counts how the atoms share the space.", "Our own script averages the atoms' charges, and gives any maximum of the density on a bond between two like atoms of a non-metal or metalloid to those atoms.", "The remaining notes are on the crystal's structure and ground state.", "In our tests on oxides, the gap in r²SCAN with a U missed measured ones by 0.5 eV on average, and was about as often too wide as too narrow.", "r²SCAN+U can choose the wrong magnetic order, or give one to a crystal that really has none."], "values": {"mean_charges_e": {"Cu": 0.89, "Co": 1.48, "Mn": 1.95, "O": -1.08}, "mean_basin_volumes_Å3": {"Cu": 11.8, "Co": 7.4, "Mn": 6.9, "O": 10.5}}, "structure": {"cell": {"a": 5.772, "c": 8.192}, "sites": [["Cu", "4c", 0.2473, 0.2473, 0.375], ["Co", "4a", 0, 0.2486, 0], ["Mn", "4b", 0.5, 0.2454, 0], ["O", "8d", 0.0299, 0.2491, 0.766], ["O", "8d", 0.25, 0.4707, 0.9849]], "relaxed_in": "r²SCAN+U (U = 3 eV on Cu, 2.3 eV on Co and 1.7 eV on Mn)", "starting_structure": "a calculated one from the Open Quantum Materials Database"}, "ground_state": {"method": "r²SCAN+U", "program": "our DFT code", "energy_above_hull_meV_per_atom": 39, "magnetic_order": "ferromagnetic"}, "notes_on_the_results": {"notes": ["The remaining notes are on the crystal's structure and ground state.", "One compound that might be among its lowest competing phases, Cu₂Co₃MnO₈ (structure by analogy, space group P4_332, with 56 atoms in its primitive cell), went uncalculated, so the energy above the hull may be too low."]}, "run_times": {"this_property": ["Our DFT code, r²SCAN+U single point with Bader charges (28 atoms, 192 k-points, spin-polarised): 2.1 min on 16 vCPUs (AMD EPYC)."]}}